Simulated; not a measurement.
{"formula": "CeIr2B2", "space_group": "Fddd", "property": "Bader charges", "method": {"name": "r²SCAN, with Bader's analysis of the density", "program": "our DFT code", "known_error": "In our tests on over 100 crystals, our DFT code's and VASP's mean charges of an element differed by 0.01 e in the median, and by about 0.3 e at most, in perchlorates, where our DFT code's match a calculation with all the electrons."}, "notes": ["A Bader charge is not an oxidation state: in a salt it's usually smaller, and in an alloy it also counts how the atoms share the space.", "Our own script averages the atoms' charges, and gives any maximum of the density on a bond between two like atoms of a non-metal or metalloid to those atoms.", "Electrons between the atoms, as in an electride, count as an atom's unless the density has a maximum there.", "The values leave out spin–orbit coupling.", "The remaining notes are on the crystal's structure and ground state.", "r²SCAN leaves the 4f electron of trivalent Ce at the Fermi level, which can make an insulator a metal. A partly filled 4f shell has several states in r²SCAN, and a calculation can end in one that is up to 0.1 eV per atom above the lowest.", "r²SCAN can give a metal moments that are too large, or that the real one lacks, and can choose the wrong order."], "caution": "The crystal's structure or ground state is in some doubt; see the notes after the results.", "structure": {"origin_choice": 2, "cell": {"a": 6.041, "b": 9.397, "c": 10.608}, "sites": [["Ce", "8a", 0.125, 0.125, 0.125], ["Ir", "16g", 0.125, 0.125, 0.4947], ["B", "16f", 0.125, 0.4466, 0.125]], "relaxed_in": "r²SCAN", "starting_structure": "a measured one from the Crystallography Open Database"}, "values": {"mean_charges_e": {"Ce": 1.64, "Ir": -0.87, "B": 0.05}, "mean_basin_volumes_Å3": {"Ce": 19.4, "Ir": 19.4, "B": 8.5}}, "ground_state": {"method": "r²SCAN", "program": "our DFT code", "energy_above_hull_meV_per_atom": 0, "magnetic_order": "ferromagnetic", "kind_of_order_is_decided_in_this_method": false}, "notes_on_the_results": {"notes": ["The remaining notes are on the crystal's structure and ground state.", "The magnetic order is undecided, since the lowest states are too close to rank with confidence."]}, "run_times": {"this_property": ["Our DFT code, r²SCAN single point with Bader charges (10 atoms, 576 k-points, spin-polarised): 75 s on 16 vCPUs (AMD EPYC)."]}}